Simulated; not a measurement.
{"formula": "PbNp2O8", "space_group": "C2/m", "property": "orbital make-up of the electronic states", "method": {"name": "r²SCAN, with Löwdin's projections of the states", "program": "our DFT code", "known_error": "In our tests on 61 crystals, our DFT code and VASP agreed within 0.05 eV on a centre and 1 point on a share nine times in ten, but another choice of orbitals often changes a share by 10 to 60% of itself, and typically moves a centre by 0.1 eV, or by 0.3 for an early metal's d and 0.7 for a metal's p."}, "notes": ["Our DFT code projects the states on free atoms' orbitals, made orthogonal by Löwdin's method, and our own script averages over energy, so counts and shares are approximate.", "A shell's centre is the mean energy of the middle 80% of its filled states, over all its element's atoms, and its marks are the means around their 10% and 90% points. Its count includes its share of the bonds, so a formally empty shell has one too.", "What a shell has below the lowest energy that is counted, as in the 2s bands of N, O and F, is left out, so its count can be short.", "Energies are from the valence-band top, and states are counted down to −12 eV, or −17 for Pb 6s. A shell may have gaps between its marks, so its centre is a mean and needn't be a level. Weight in a distant band can pull a mark far out, and the centre too.", "In reality the 5f states of Np are much changed by spin–orbit coupling and by correlation, which are left out, so their figures are only a rough guide.", "The shares of the highest filled and the lowest empty state are means over any states that are degenerate with them. Those within 0.3 eV can differ, since a flatter band nearby can outweigh that state.", "The rest of the states lies in shells that aren't named, such as most elements' outer s, or in no orbital, as between the atoms. Most metals' empty p shells aren't projected on, so their neighbours' counts and shares take in part of that weight.", "The d shell of Np is wide enough to take in part of the neighbours' states, so its weight in the filled states can be too high.", "These states are calculated without spin–orbit coupling, which would split Pb 6p.", "The remaining notes are on the crystal's structure and ground state.", "The ground state's two gaps alone don't show whether spin–orbit coupling has inverted the bands.", "Where empty 5f levels set the gap, that in r²SCAN can be far narrower than a hybrid functional's, and we haven't tested it against measurement.", "With spin–orbit coupling a gap in r²SCAN is usually too narrow, unless the bands are inverted, so it needn't be nearer the real one than the gap without."], "values": {"filled_shells": {"Pb 6s": {"electrons_per_atom": 1.8, "centre_eV": -5.17, "lower_mark_eV": -7.2, "upper_mark_eV": -0.5}, "Pb 6p": {"electrons_per_atom": 0.7, "centre_eV": -3.38, "lower_mark_eV": -4.6, "upper_mark_eV": -1.4}, "Np 6d": {"electrons_per_atom": 1.6, "centre_eV": -3.79, "lower_mark_eV": -4.7, "upper_mark_eV": -2.1}, "Np 5f": {"electrons_per_atom": 3.6, "centre_eV": -2.37, "lower_mark_eV": -3.7, "upper_mark_eV": -0.7}, "O 2p": {"electrons_per_atom": 4.4, "centre_eV": -2.65, "lower_mark_eV": -4.4, "upper_mark_eV": -0.8}}, "shares_within_0.3_eV_of_the_valence_band_top_percent": {"O 2p": 59, "Np 5f": 21, "Pb 6s": 12, "Np 6d": 2, "the rest": 6}, "shares_within_0.3_eV_of_the_conduction_band_bottom_percent": {"Np 5f": 97, "O 2p": 3}, "shares_of_the_highest_filled_state_percent": {"O 2p": 53, "Np 5f": 24, "Pb 6s": 14, "Np 6d": 2, "the rest": 7}, "shares_of_the_lowest_empty_state_percent": {"Np 5f": 95, "O 2p": 3, "the rest": 1}}, "structure": {"cell": {"a": 9.296, "b": 6.791, "c": 5.735, "beta": 102.6}, "sites": [["Pb", "2a", 0, 0, 0], ["Np", "4i", 0.2972, 0, 0.5407], ["O", "4i", 0.2077, 0, 0.7899], ["O", "4i", 0.3948, 0, 0.3007], ["O", "8j", 0.1375, 0.2034, 0.3429]], "relaxed_in": "r²SCAN", "starting_structure": "a calculated one from the Alexandria database"}, "ground_state": {"method": "r²SCAN", "program": "our DFT code", "energy_above_hull_meV_per_atom": 125, "magnetic_order": "none"}, "run_times": {"this_property": ["Our DFT code, r²SCAN single point with density of states (11 atoms, 6×6×6 k-mesh, 10×10×10 k-mesh for the density of states): 43 s on 16 vCPUs (Intel Xeon)."]}}